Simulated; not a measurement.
{"formula": "Rb2N2Te", "space_group": "C2/c", "property": "electric field gradients and quadrupole couplings", "method": {"name": "r²SCAN+rVV10", "program": "dft", "known_error": "In our tests on 74 crystals, 83 quadrupole couplings of various elements lay typically 10% from the measured ones, and within 25% four times in five, though small ones can be far off."}, "notes": ["The gradients are for atoms at rest. Vzz is the tensor's principal value of largest size. A coupling is the size of eQVzz/h, for the isotope's tabulated quadrupole moment Q (Stone, IAEA, INDC(NDS)-0833, 2021).", "Spin–orbit coupling is left out, which can move the gradients at and beside Te. In our tests it moved some heavy elements' by next to nothing, and Bi's in Bi₂Se₃ by over half.", "The remaining notes are on the crystal's structure and ground state.", "The gap in r²SCAN+rVV10 is typically 20 to 30% too narrow, by our tests.", "With spin–orbit coupling a gap in r²SCAN+rVV10 is usually too narrow, so it needn't be nearer the real one than the gap without."], "caution": "Some of these results are doubtful; see the notes after them.", "values": {"sites": {"Rb": {"Vzz_1e21_V_per_m2": -1.61, "asymmetry": 0.17, "isotope": "87Rb", "quadrupole_coupling_size_MHz": 5.19, "highest_NQR_line_MHz": 2.61}, "N": {"Vzz_1e21_V_per_m2": -10.7, "asymmetry": 0.0, "Vzz_axis": "towards a neighbouring N", "isotope": "14N", "quadrupole_coupling_size_MHz": 5.28, "highest_NQR_line_MHz": 3.96}, "Te": {"Vzz_1e21_V_per_m2": 0.21, "asymmetry": 0.92}}}, "structure": {"cell": {"a": 10.422, "b": 6.019, "c": 10.423, "beta": 109.5}, "sites": [["Rb", "8f", 0.1254, 0.2494, 0.1245], ["N", "8f", 0.2313, 0.1753, 0.5188], ["Te", "4e", 0, 0.7496, 0.25]], "relaxed_in": "r²SCAN+rVV10", "starting_structure": "a calculated one from the Alexandria database"}, "ground_state": {"method": "r²SCAN+rVV10", "program": "dft", "energy_above_hull_meV_per_atom": 0, "magnetic_order": "none"}, "notes_on_the_results": {"notes": ["Among the atoms of N, Vzz lies along 2 different directions.", "By Löwdin's projections, N's p orbital along the axis of Vzz holds 1.35 electrons, and the two across it 1.02 each on average. These counts move charge from anions to cations, so they compare only between sites with like neighbours, and to about 0.03 electron. In our tests such counts followed large changes of a gradient, but not always those of about 10%.", "Where the asymmetry is near 1, Vzz's sign and axis say little."]}, "run_times": {"this_property": ["r²SCAN+rVV10 single point with electric field gradients (10 atoms, 108 k-points): 30 s on 4 vCPUs (Intel Xeon).", "r²SCAN+rVV10 single point (10 atoms, 108 k-points): 43 s on 4 vCPUs (Intel Xeon).", "Together these used 4.9 vCPU-minutes."]}}